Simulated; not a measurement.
{"formula": "Sr2TbPaO6", "space_group": "P2_1/c", "property": "refractive index and optical absorption", "method": {"name": "r²SCAN by independent particles, moved to HSE06's gap, without excitons, local fields, phonons or spin–orbit coupling", "program": "our DFT code", "known_error": "We have no test with 4f electrons held in the core, and in our tests on 54 other crystals with direct gaps over 1.2 eV, it missed the refractive index measured below the gap by 3% on average."}, "notes": ["The onsets share the error of HSE06's gap. In our three tests on gaps that end in an empty f level, HSE06 without spin–orbit coupling lay 0 to 1.1 eV above the measured optical gap.", "The remaining notes are on the crystal's structure and ground state.", "Few compounds of Pa have been made, so a missing competing phase is likelier than usual.", "Tb is calculated as trivalent, with its 4f electrons held in the core, so their moment and levels are left out. Its PAW file is pslibrary's, regenerated with an added f projector that was set by agreement with VASP.", "Tb's filled 4f level can really lie above the anions' bands, and narrow the gap greatly.", "Where empty 5f levels set the gap, that in r²SCAN can be far narrower than a hybrid functional's, and we haven't tested it against measurement.", "With spin–orbit coupling a gap in r²SCAN is usually too narrow, so it needn't be nearer the real one than the gap without.", "The ground state's values with spin–orbit coupling are our DFT code's without it, plus the changes that VASP finds in r²SCAN, since our DFT code can't add it with our PAW files that hold 4f electrons in the core."], "caution": "Some of these results are doubtful; see the notes after them.", "structure": {"cell": {"a": 5.982, "b": 6.13, "c": 10.418, "beta": 124.93}, "sites": [["Sr", "4e", 0.2365, 0.0458, 0.7491], ["Tb", "2a", 0, 0, 0], ["Pa", "2d", 0.5, 0, 0.5], ["O", "4e", 0.1535, 0.1965, 0.4462], ["O", "4e", 0.2457, 0.7092, 0.4415], ["O", "4e", 0.3609, 0.042, 0.256]], "relaxed_in": "r²SCAN", "starting_structure": "a calculated one from the Alexandria database"}, "values": {"refractive_index_at_long_wavelengths": 1.89, "electronic_permittivity": 3.59, "refractive_index_at_589_nm": 1.92, "refractive_index_at_589_nm_by_polarisation": {"nearly perpendicular to the ab plane": 1.91, "along b": 1.92, "at 9° from a": 1.93}, "birefringence_at_long_wavelengths": 0.018, "birefringence_at_589_nm": 0.019, "abbe_number": 47, "onset_of_direct_absorption_at_1_per_μm_eV": 5.72, "onset_above_band_gap_eV": 0.29, "onset_of_direct_absorption_at_10_per_μm_eV": 6.4, "direct_absorption_at_589_nm_per_μm": 0, "efficiency_of_an_ideal_solar_cell_0.5_μm_thick_by_direct_absorption_percent": 0.0}, "ground_state": {"method": "r²SCAN", "program": "our DFT code", "energy_above_hull_meV_per_atom": 0, "magnetic_order_without_4f_moments": "none"}, "notes_on_the_results": {"notes": ["Every transition is moved up by 1.63 eV, which makes the least direct gap 5.54 eV, as in HSE06. The band gap in HSE06 is 5.43 eV, and without phonons nothing is absorbed between the two.", "The transition across r²SCAN's least direct gap, at Γ, is forbidden or nearly so: its Kane energy 2|p|²/m is under 0.01 eV. The first transition at that point whose mean Kane energy is 1 eV or more lies 2.17 eV higher.", "Some polarisation reaches 1 per μm at 5.68 eV, and at 6.21 eV all of them do, a spread of 0.53 eV. The first polarisation lies at 6° from a and the last along b, 90° apart. In between, the strongest absorption falls back to 1.0 per μm, at 5.82 eV.", "Up to 13 eV, the mean ε₂, smoothed by 0.1 eV, has peaks of 3.1 at 7.0 eV and 6.2 at 9.2 eV.", "If p, d or f levels of Pa form a band edge, spin–orbit coupling mixes them, which can brighten a weak or forbidden transition, though not one that parity forbids, and can shrink the spread between polarisations. The 4f electrons of Tb are held in the core, so every transition from or to them is missing, and the real crystal can absorb light below these onsets. r²SCAN misplaces the f levels of Pa, so the transitions from or to them are unreliable.", "Spin–orbit coupling, which is left out, narrows the least direct gap by an estimated 0.35 eV, and may move the onsets by as much.", "The remaining notes are on the crystal's structure and ground state.", "The ground state's band edges weren't searched for again with spin–orbit coupling, so its gap with that may be too wide."]}, "run_times": {"this_property": ["Our DFT code, HSE06 single point with band energies (20 atoms, 24 k-points, bands at 5 k-points): 2.1 min on 16 vCPUs (Intel Xeon).", "Our DFT code, r²SCAN single point with independent-particle optics (20 atoms, 60 k-points, 199 bands, k·p interpolation between the k-points): 2.6 min on 4 vCPUs (Intel Xeon).", "Our DFT code, r²SCAN single point with independent-particle optics (20 atoms, 60 k-points, 1 k-point for the optics, 91 empty bands): 67 s on 4 vCPUs (Intel Xeon).", "Together these used 49 vCPU-minutes."]}}